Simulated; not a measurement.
{"formula": "AuAsSe", "space_group": "Pca2_1", "property": "large polarons", "method": {"name": "r²SCAN+rVV10, by Fröhlich's model and Feynman's solution of it, from the band masses, the Born charges and the vibrations at Γ, with the response to a field in r²SCAN", "program": "dft", "known_error": "In our tests on six simple semiconductors and halides, the electrons' coupling lay within 20% of the value that follows from measurements in five (listed by Devreese, arXiv:cond-mat/0004497) and was half of it in CuCl (whose measured phonon we took from memory), and holes, edges of d or f bands and compounds of Pb, Bi or Po weren't tested."}, "notes": ["Spin–orbit coupling is left out. Where an edge is made of the levels of Au or As or Se, other than s levels, it can change that carrier's mass severalfold, and the other values change with the mass.", "Masses are in electron masses, at the polar phonons' energy from each band edge, and α is the Fröhlich coupling. The model leaves out short-range forces, which can trap a carrier whatever its α.", "Here k is in the reciprocal vectors of the cell that is given.", "The remaining notes are on the crystal's structure and ground state.", "The crystal lies 16 meV per atom above another structure of this formula, one from our own calculations in space group Pbca."], "caution": "Some of these results are doubtful; see the notes after them.", "structure": {"cell": {"a": 8.079, "b": 5.978, "c": 5.791}, "sites": [["Au", "4a", 0.0025, 0.2413, 0], ["As", "4a", 0.1003, 0.1348, 0.3932], ["Se", "4a", 0.0964, 0.6386, 0.1003]], "relaxed_in": "r²SCAN+rVV10", "starting_structure": "a calculated one from the Open Quantum Materials Database"}, "values": {"electron_frohlich_coupling": null, "electron_polaron_binding_meV": null, "electron_polaron_mass_m_e": null, "hole_frohlich_coupling": null, "hole_polaron_binding_meV": null, "hole_polaron_mass_m_e": null, "mean_longitudinal_polar_phonon_meV": null}, "ground_state": {"method": "r²SCAN+rVV10", "program": "dft", "energy_above_hull_meV_per_atom": 16, "magnetic_order": "none"}, "notes_on_the_results": {"notes": ["A polar vibration is so soft that the coupling depends on small errors in the forces. The lowest polar one lies at 20 cm⁻¹, and its kinetic energy is 58% Au, 21% Se and 21% As. Adding (2.5 meV)² to the square of each vibration's energy changes the coupling by more than our limit of 8%.", "ε∞ is 16.13 and ε₀ is 17.8, and 1/ε∞ − 1/ε₀, as a mean over directions, is 0.00560. The longitudinal polar modes that screen most lie between 12 and 32 meV. Of all this, only ε∞ counts as a value.", "Electrons, at a point near k = (0, 0.5, 0.31): the conductivity mass is 0.32, and α uses ⟨√m⟩² = 0.37. Summed over the polar modes, α is 0.10, and with a mean phonon of 17 meV the length √(ħ/2mω) is 24.3 Å. The polaron is bound by 1.7 meV, and its mass is 0.33. With the band's anisotropy, the coupling is taken to add to the polaron's mass as α = 0.12 would in a round band. By direction and band, the masses run from about 0.17 to 1.1 or more, so one mass stands for them only roughly. None of these numbers for the electrons counts as a value, since they rest on that soft vibration.", "Holes, at a point near k = (0, 0, 0.3): the conductivity mass is 0.50, and α uses ⟨√m⟩² = 0.61. Summed over the polar modes, α is 0.13, and with a mean phonon of 18 meV the length √(ħ/2mω) is 18.9 Å. The polaron is bound by 2.2 meV, and its mass is 0.51. With the band's anisotropy, the coupling is taken to add to the polaron's mass as α = 0.16 would in a round band. By direction and band, the masses run from about 0.34 to 3.3 or more, so one mass stands for them only roughly. None of these numbers for the holes counts as a value, since they rest on that soft vibration, and since in r²SCAN+rVV10 another valley at a point near k = (0, 0.32, 0), or a flat stretch of the band, lies within 0.05 eV of their edge, and the model leaves that out.", "The lowest vibration at Γ, at 20 cm⁻¹, is too near zero to tell whether the crystal would distort.", "With so narrow a calculated gap, ε∞ and a light band's mass can be far off, and the polarons' values with them.", "The remaining notes are on the crystal's structure and ground state.", "In r²SCAN+rVV10, a gap as narrow as this crystal's is often half the real one, or less."]}, "run_times": {"this_property": ["r²SCAN+rVV10 finite-difference Γ-point phonons with their ground state (12 atoms, 150 k-points): 5.2 min on 16 vCPUs (Intel Xeon).", "r²SCAN DFPT permittivity and Born charges with their ground state (12 atoms, 150 k-points, further k-points of its own for the field's response): 87 s on 16 vCPUs (AMD EPYC).", "r²SCAN+rVV10 single point with band energies, 2 runs (12 atoms, 90 k-points, bands at 106 k-points): 22 to 24 s each on 16 vCPUs (Intel Xeon).", "r²SCAN+rVV10 single point with band energies, 4 runs (12 atoms, 90 k-points): from 28 s (bands at 7 k-points) to 34 s (bands at 1 k-point) on 4 vCPUs (Intel Xeon), summing to 2.1 min.", "Together these used 2.1 vCPU-hours."]}}